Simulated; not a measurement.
{"formula": "Y2AgNpO8", "space_group": "C2/m", "property": "relaxed structure and formation energy", "method": {"name": "r²SCAN", "program": "dft", "known_error": "On compounds of Pa to Cm in our tests, with or without rVV10, it missed over 50 measured formation enthalpies by 0.07 to 0.08 eV per atom and 147 volumes by 2.2% on average."}, "notes": ["A learned potential took the relaxation's first steps, and DFT finished it. No distortion of lower symmetry was looked for, except any that an order of spins or orbitals brings, so the crystal may be unstable against one.", "The values with spin–orbit coupling rest on a further run, with no atom moved. All the others leave it out. With Pa to Cm we haven't tested the coupling's effect on the formation energy against measurement, and it can differ much between functionals and between programs.", "The hull is built from a list of measured and predicted phases of these elements, in the same method. Most of those were relaxed by a learned potential and then loosely by DFT, which in a few left the potential's cell as it was.", "In our tests the cohesive energies of 22 transition metals missed by 0.4 eV per atom on average, and a compound carries its elements' errors in proportion.", "In our tests the cohesive energies of Th to Cm missed by up to 1 eV per atom.", "A label such as O1 counts that element's sites, in the structure's order.", "The formation energy is relative to fcc Ag, hcp Y (ferromagnetic in r²SCAN, unlike the real metal; the moments lower that metal by about 40 meV per Y atom), α-Np and O₂ molecules.", "Our list of phases has no other structure of this formula, so none was compared.", "Neptunium has no stable isotope, so this crystal is radioactive.", "Where empty 5f levels set the gap, that in r²SCAN can be far narrower than a hybrid functional's, and we haven't tested it against measurement.", "With spin–orbit coupling a gap in r²SCAN is usually too narrow, so it needn't be nearer the real one than the gap without."], "caution": "Some of these results are doubtful; see the notes after them.", "structure": {"cell": {"a": 7.295, "b": 6.758, "c": 7.069, "beta": 97.31}, "sites": [["Ag", "2a", 0, 0, 0], ["Y", "4i", 0.4641, 0, 0.2348], ["Np", "2c", 0, 0, 0.5], ["O", "4g", 0, 0.2958, 0], ["O", "4h", 0, 0.2944, 0.5], ["O", "4i", 0.1596, 0, 0.2525], ["O", "4i", 0.2119, 0, 0.6767]], "relaxed_in": "r²SCAN", "before_relaxation": {"source": "a calculated one from the Alexandria database", "space_group": "C2/m", "cell": {"a": 7.385, "b": 6.849, "c": 7.124, "beta": 96.92}, "sites": [["Ag", "2a", 0, 0, 0], ["Y", "4i", 0.4652, 0, 0.2363], ["Np", "2c", 0, 0, 0.5], ["O", "4g", 0, 0.2978, 0], ["O", "4h", 0, 0.2933, 0.5], ["O", "4i", 0.1597, 0, 0.2546], ["O", "4i", 0.2136, 0, 0.675]]}}, "values": {"formation_energy_eV_per_atom": -2.611, "energy_above_hull_meV_per_atom": 80, "cohesive_energy_eV_per_atom": 5.79, "band_gap_eV": 0.99, "gap_is_direct": true, "least_direct_gap_eV": 0.99, "density_g_per_cm3": 6.25, "volume_Å3_per_atom": 14.4, "magnetic_order": "none", "formation_energy_with_spin_orbit_eV_per_atom": -2.644, "band_gap_with_spin_orbit_eV": 0.85, "least_direct_gap_with_spin_orbit_eV": 0.91, "dimensions_of_bonding": 3, "is_polar": false, "nearest_neighbours_Å": {"Np–O": 1.86, "Ag–O": 2.0, "Y–O": 2.2}, "neighbours": {"Ag": "4 O at 2.00 Å [AgO₄ square]", "Y": "6 O at 2.20 to 2.37 Å [YO₆ octahedron, angles 74 to 105°]", "Np": "6 O (2 at 1.86, 2 at 1.99 and 2 at 2.22 Å) [NpO₆ octahedron, uneven bonds, angles 87 to 93°]", "O1": "1 Ag at 2.00 Å and 2 Y at 2.20 Å", "O2": "1 Np at 1.99 Å and 2 Y at 2.32 Å", "O3": "1 Ag at 2.00 Å, 1 Np at 2.22 Å and 1 Y at 2.24 Å", "O4": "1 Np at 1.86 Å and 1 Y at 2.37 Å"}, "shortest_distances_of_other_pairs_Å": {"Y–Y": 3.43, "Ag–Np": 3.53, "Ag–Y": 3.58, "Y–Np": 3.86}, "lowest_mixture_of_other_formulas": [{"formula": "Y6NpO12", "space_group": "R-3", "share_of_atoms": 0.396, "formation_energy_eV_per_atom": -3.783, "structure_is_by_analogy": true}, {"formula": "Ag2NpO4", "space_group": "C2/m", "share_of_atoms": 0.292, "formation_energy_eV_per_atom": -1.798, "structure_is_from": "Alexandria"}, {"formula": "Y2NpO6", "space_group": "P4_2/mnm", "share_of_atoms": 0.188, "formation_energy_eV_per_atom": -3.552, "structure_is_from": "Alexandria"}, {"formula": "O2", "space_group": "C2/m", "share_of_atoms": 0.125, "formation_energy_eV_per_atom": -0.028, "structure_is_from": "the Materials Project"}], "energy_above_that_mixture_meV_per_atom": 80}, "notes_on_the_results": {"notes": ["Through its 4 O, Ag shares corners with 6 Y and 2 Np. Through its 6 O, Y shares edges with 2 Y, and corners with 3 Ag and 4 Np. Through its 6 O, Np shares corners with 2 Ag and 8 Y.", "No moments survive from a start with parallel spins.", "The band gap is direct, at the zone-boundary point k = (1, 0, 0). The conduction bands are as low at the zone-boundary point k = (1, 0, −0.5), to within 0.01 eV. Here k is in the reciprocal axes of the conventional cell."]}, "run_times": {"relaxation_and_ground_state": ["The learned potential PET-OMat, first guess at the structure, which DFT may not use (12 atoms): 10 s on 4 vCPUs (Intel Xeon).", "r²SCAN single point, 4 runs (12 atoms): from 10 s (75 k-points) to 50 s (240 k-points) on 4 vCPUs (Intel Xeon), summing to 2.1 min.", "r²SCAN single point (12 atoms, 64 k-points, spin-polarised): 36 s on 16 vCPUs (Intel Xeon).", "r²SCAN relaxation (12 atoms, 108 k-points, 8 steps): 26 s on 16 vCPUs (Intel Xeon).", "r²SCAN single point with band energies (12 atoms, 147 k-points, bands at 219 k-points): 12 s on 16 vCPUs (Intel Xeon).", "r²SCAN single point with band energies (12 atoms, 147 k-points, bands at 10 k-points): 19 s on 4 vCPUs (Intel Xeon).", "r²SCAN+SOC single point with band energies, 2 runs (12 atoms, 75 k-points): 31 s (bands at 11 k-points) and 2.6 min (with a search for the band edges over many further k-points) on 16 vCPUs (Intel Xeon).", "Together these used 80 vCPU-minutes."]}}